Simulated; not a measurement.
{"title": "H₂O breaking the last Si–N back bond of (*N)Si(OH)₃, with a second H₂O as the proton's relay, on β-Si₃N₄(0001) with 6.0 OH and 6.0 NH per nm² (after 2 H₂O)", "sort": "cleavage of the last back bond", "process": "chemical etching, by neutral molecules or atoms in a vacuum, with no ions, light or solvent", "equation": "(*N)Si(OH)₃ + H₂O(g) + H₂O(g) → *NH + H₂O(g) + Si(OH)₄(g)", "notation": "A star marks an atom that is bound to the rest of the solid, a dot a dangling bond, and (g) one molecule or atom in the gas.", "surface": "β-Si₃N₄(0001) with 6.0 OH and 6.0 NH per nm². The surface had already been through (*N)₂(*NH)Si(OH) + H₂O(g) → (*N)₂Si(OH)₂···*NH₂. Then came (*N)₂Si(OH)₂ + H₂O(g) → (*N)Si(OH)₃ + *NH. Each earlier step gave the lowest such product that a search found, whatever its barrier.", "molecules": ["H₂O, water"], "series": [{"series": "A molecule breaks one of a surface atom's bonds (the etchant: H₂O; the surface: β-Si₃N₄(0001) with 6.0 OH and 6.0 NH per nm²; the site: 1; the bond: to *N (a back bond); the atom's end groups: (OH)₃; the atom's bonds to the solid: 1; the earlier steps: 2 × H₂O)", "what_changes": "the proton's relay", "here": "H₂O"}, {"series": "A molecule breaks one of a surface atom's bonds (the etchant: H₂O; the proton's relay: H₂O; the atom's end groups: (OH)₃; the atom's bonds to the solid: 1; the earlier steps: 2 × H₂O; the kind of bond: one to the solid)", "what_changes": "the surface and its site", "here": "β-Si₃N₄(0001) with 6.0 OH and 6.0 NH per nm²; site 1; (*N)Si(OH)₃; bond to *N (a back bond)"}, {"series": "A molecule breaks one of a surface atom's bonds (the etchant: H₂O; the proton's relay: H₂O; the surface: β-Si₃N₄(0001) with 6.0 OH and 6.0 NH per nm²; the site: 1; the atom's end groups at first: (OH); the kind of bond: one to the solid; the earlier steps' gas: H₂O)", "what_changes": "the number of earlier steps on that atom, and where an atom has unlike bonds the one that breaks", "here": "2, (*N)Si(OH)₃, bond to *N (a back bond)"}], "method": {"slab": "The slab was cut from the bulk crystal, with five atomic planes. Its lowest layers are held at the bulk's places, and their cut bonds are capped with H. Its top was annealed with the learned potential PET-MAD-S 1.6, and r²SCAN+rVV10 then chose among several forms. For this record DFT relaxed all but the 60 held atoms of the slab's 156 (Si₄₅N₆₀H₄₀O₁₁), in a periodic cell of 13.16 by 13.16 Å at 120° (1.50 nm²) that is 27.5 Å high. The cell's sides and the held atoms' places were set beforehand, with our DFT code, another plane-wave PAW code.", "dft": "Plane-wave PAW DFT in VASP 6.6.1, with a cutoff of 500 eV, the Γ point alone, Gaussian smearing of 0.01 eV and a dipole correction. Each gas is one molecule in a box, at the same cutoff. The PAW datasets are VASP's H_GW, N_GW_new, O_GW_new and Si, whose projectors are applied in real space on slabs. Structures were converged on r²SCAN+rVV10's own forces, to 0.03 eV/Å unless a doubt says otherwise, by our optimiser, in which a learned potential only chooses the next point. Each energy is then a single point from a fresh start, with its total moment held at a whole number. Where a closed shell on a slab had orbitals that polarise easily, or a narrow gap, a start with opposed moments was tried too, and a triplet if that won, if the gap was narrow or, in r²SCAN+rVV10, if one atom had filled and empty levels close together. A molecule with a small gap was tried at other total moments. Other methods began from r²SCAN+rVV10's moments, and on a slab kept an open shell's total. The lowest state is given, and that search can miss a lower one. The values in HSE06-D3(BJ), rev-vdW-DF2 and RPBE are such single points on r²SCAN+rVV10's structures, and not those methods' own minima or saddles. RPBE has no dispersion term, so can put a state that dispersion binds, as it does a large adsorbed molecule, far too high. Short launches in RPBE start each run, seed its spins, and print the charges of r²SCAN+rVV10's orbitals, which they then hold still. Their energies and forces, of which VASP can warn, aren't used. HSE06's exact exchange is on VASP's coarser grid (PRECFOCK = Fast), which by an estimate puts about 1% of such cases off by 0.02 to 0.05 eV, or over 10% of a small value.", "search": "Paths were searched with the potential PET-MAD (PET-MAD-S 1.6, learned from r²SCAN without spin), with D3(BJ) added. From 1 choice of reacting atoms it relaxed 199 poses with the bonds half made, tried to climb from 28 of them to saddles, and drove the bonds from 16 other starts, and found 31 paths, repeats included. 7 of the lowest paths were then tried in DFT. The record gives one that runs downhill from the gas if there is one, and otherwise the lowest, preferring those without side reactions. Each saddle has a negative curvature in DFT, and was followed down on both sides. A lower path, or another reaction altogether, may exist. Any barrier between the gas and the path's start wasn't searched for in DFT. Beside those counts, a second search from 37 new starts, with another learned potential, offered DFT two further paths. The lowest product was also sought by a second search, from new starts. Adsorbed forms were then sought again, by 236 relaxations on PET-MAD, this time also keeping those in which a proton passes to a base. DFT relaxed 1 of the new forms, which gave the adsorbed complex.", "clusters": "A value “on a cluster” is the slab's in HSE06-D3(BJ), plus the named method's less HSE06-D3(BJ)'s on H13NO5Si3, which is cut from each structure around the reacting atoms, with H on its 6 cut bonds. A gas is its own cluster. Those runs are PySCF's, all-electron and scalar-relativistic (X2C), with density fitting and no counterpoise correction. The functionals are in x2c-TZVPPall with added diffuse functions, and the VV10 and rVV10 terms are evaluated on densities that were converged without them. CCSD(T) is on restricted Hartree–Fock orbitals in x2c-TZVPPall, with a frozen core, and without the empty natural orbitals that MP2 and HSE06 hardly fill. MP2 adds those orbitals and the step to x2c-QZVPPall with diffuse functions, without extrapolating. Whatever the cluster leaves out, such as most of a molecule's binding by dispersion, stays the hybrid's. As a test of the cut, the change from r²SCAN+rVV10 to HSE06-D3(BJ) in the barrier differs by 0.04 eV between cluster and slab, or 2% of that value. In six steps of deposition, ωB97M-V's values on a cluster lay a mean 0.07 eV (6%) from its values on the whole slab in our DFT code, mostly binding more, and 0.19 eV (25%) for one adsorption.", "zero_point_terms": "They are harmonic, from the vibrations of 16 atoms at and around the reacting bonds, with all the others held. DFT's are from central differences of 0.03 Å, which soften the turning of an X–H, so that a free H₂'s or HF's reads up to about 200i cm⁻¹. "}, "known_errors": ["Where 17 saddles from the same search were set against experiments, mostly for small molecules on silicon and metals, r²SCAN+rVV10's energy from the gas was off by 0.38 eV on average (70% of their mean size), and too low in 16. Against seven measured activation energies of eliminations from silanes, halodisilanes and germanes in the gas, r²SCAN+rVV10 with zero-point terms was off by 0.18 eV on average (8%), and missed our mark on the changes between like reactions (0.28 eV off, or about 100% of their mean size). On those molecules ωB97M-V (7%) and CCSD(T) (5%) met our marks. The highest step of one atom's removal didn't predict the measured activation energies of eight whole etches of Si and SiO₂, and missed our mark. Three of those, all by halogens or their atoms, had a stage for which no path to a stable product was found, and the other five were off by 0.8 eV on average (about 80%). These checks, and any counts of repeated searches, are from calculations in our DFT code, another code. The quickest 26 of 28 steps that were searched afresh in both codes had the same sort of outcome, though in one a search found only a part of the path. Their r²SCAN+rVV10 barriers and other energies differed by a mean 0.018 eV (under 2%), and by at most 0.05 eV but for two reaction energies (0.13 and 0.28 eV), whose searches probably found different products. The other 2 weren't compared.", "In a random 44 steps with a whole barrier, a harder search from another seed moved that by a mean 0.04 eV (3%), and lowered no highest saddle by over 0.05 eV, but in two it found only a barrier 0.3 or 0.5 eV (5 or 48%) higher. Of eight with a partial or stray path, it lowered one by 1.05 eV (75% of those barriers' mean). Of 11 with no barrier, it gave a saddle in one. ", "Energies are electronic ones, extrapolated to no smearing, with no zero-point, thermal or entropy terms and no spin–orbit coupling. They hold for this slab and coverage, and the slab's size wasn't varied for this case.", "A lower adsorbed form may still lie nearby. ", "A surface that earlier steps prepared may not be in its lowest form. "], "doubts": ["Some of these results are doubtful; see the notes after them."], "reacting_bonds": {"mechanism_searched": "The reacting Si atom gains OH, and the N atom from which it parts gains H. The proton goes by way of a second H₂O, which takes it and gives up one of its own.", "site_and_mechanism": "by a relay", "bonds_to_form": ["Si85–O157", "O160–H158", "N94–H161"], "bonds_to_break": ["O157–H158", "O160–H161", "Si85–N94"]}, "outcome": "One saddle was found on the path.", "values": [{"quantity": "barrier", "definition": "The energy of the saddle less that of the adsorbed complex. The path itself starts 0.56 eV above the latter, and no barrier between those two was calculated.", "eV": {"r²SCAN+rVV10": 1.84, "CCSD(T) on a cluster": 2.2, "HSE06-D3(BJ)": 2.06, "rev-vdW-DF2": 1.79, "RPBE": 2.29, "ωB97M-V on a cluster": 2.15}, "agreement": "The slab's 3 methods with dispersion span 0.27 eV, or 15% of r²SCAN+rVV10's value.", "zero_point_term_to_add_eV": {"r²SCAN+rVV10": -0.08}}, {"quantity": "saddle's energy from the gas", "definition": "The energy of the saddle less that of the reactants apart. It's negative where the saddle lies below the gas's level.", "eV": {"r²SCAN+rVV10": 0.61, "CCSD(T) on a cluster": 1.13, "HSE06-D3(BJ)": 0.94, "rev-vdW-DF2": 0.65, "RPBE": 1.75, "ωB97M-V on a cluster": 1.04}, "agreement": "The slab's 3 methods with dispersion agree on the sign, and span 0.33 eV, or 54% of r²SCAN+rVV10's value. RPBE, without dispersion, has the same sign as r²SCAN+rVV10.", "zero_point_term_to_add_eV": {"r²SCAN+rVV10": 0.14}}, {"quantity": "reverse barrier", "definition": "The energy of the saddle less that of the path's end.", "eV": {"r²SCAN+rVV10": 2.24, "CCSD(T) on a cluster": 2.56, "HSE06-D3(BJ)": 2.4, "rev-vdW-DF2": 2.1, "RPBE": 2.65, "ωB97M-V on a cluster": 2.51}, "agreement": "The slab's 3 methods with dispersion span 0.30 eV, or 13% of r²SCAN+rVV10's value.", "zero_point_term_to_add_eV": {"r²SCAN+rVV10": -0.05}}, {"quantity": "adsorption energy", "definition": "The energy of the adsorbed complex less that of the reactants apart. It's negative where the gas binds, before it reacts. Only places near the reacting sites were searched.", "eV": {"r²SCAN+rVV10": -1.24, "CCSD(T) on a cluster": -1.07, "HSE06-D3(BJ)": -1.12, "rev-vdW-DF2": -1.14, "RPBE": -0.54, "ωB97M-V on a cluster": -1.1}, "agreement": "The slab's 3 methods with dispersion agree on the sign, and span 0.12 eV, or 10% of r²SCAN+rVV10's value. RPBE, without dispersion, has the same sign as r²SCAN+rVV10.", "zero_point_term_to_add_eV": {"r²SCAN+rVV10": 0.22}}, {"quantity": "reaction energy", "definition": "The energy of the products apart less that of the reactants apart. It's negative where the step releases energy. The surface after was relaxed from this path's end, and may not be in its lowest form.", "eV": {"r²SCAN+rVV10": -0.04, "CCSD(T) on a cluster": 0.01, "HSE06-D3(BJ)": 0.04, "rev-vdW-DF2": -0.03, "RPBE": -0.74, "ωB97M-V on a cluster": 0.0}, "agreement": "The slab's 3 methods with dispersion disagree on the sign, and span 0.08 eV. RPBE, without dispersion, has the same sign as r²SCAN+rVV10.", "zero_point_term_to_add_eV": {"r²SCAN+rVV10": 0.02}}, {"quantity": "reaction energy before anything leaves", "definition": "The energy of the path's end less that of the reactants apart.", "eV": {"r²SCAN+rVV10": -1.63, "CCSD(T) on a cluster": -1.43, "HSE06-D3(BJ)": -1.46, "rev-vdW-DF2": -1.45, "RPBE": -0.91, "ωB97M-V on a cluster": -1.47}, "agreement": "The slab's 3 methods with dispersion agree on the sign, and span 0.18 eV, or 11% of r²SCAN+rVV10's value. RPBE, without dispersion, has the same sign as r²SCAN+rVV10.", "zero_point_term_to_add_eV": {"r²SCAN+rVV10": 0.19}}, {"quantity": "desorption energy of what leaves", "definition": "The energy of the products apart less that of the path's end. It includes the surface's relaxation afterwards, and no barrier to it was searched for.", "eV": {"r²SCAN+rVV10": 1.59, "CCSD(T) on a cluster": 1.44, "HSE06-D3(BJ)": 1.5, "rev-vdW-DF2": 1.42, "RPBE": 0.16, "ωB97M-V on a cluster": 1.47}, "agreement": "The slab's 3 methods with dispersion agree on the sign, and span 0.17 eV, or 11% of r²SCAN+rVV10's value. RPBE, without dispersion, has the same sign as r²SCAN+rVV10.", "zero_point_term_to_add_eV": {"r²SCAN+rVV10": -0.17}}], "rate_constants": {"about": "log₁₀ of rates in s⁻¹ over one saddle at one site, by harmonic transition-state theory. Each takes its method's energies, and r²SCAN+rVV10's quantum vibrations of the atoms that the zero-point terms cover, with those under 50 cm⁻¹ raised to that. The spread is that of the methods with dispersion. It isn't the whole error, since tunnelling, other paths, anharmonic motion and the other atoms' entropy are left out. None is given where a barrier is too low for the theory, or from a molecule that the method binds by under 3kT. They haven't been checked against measurements, and aren't rates of growth or etching.", "tables": [{"of": "From the adsorbed complex over the saddle. The molecule can desorb instead, so this doesn't rank gases by how readily they react.", "rates": [{"celsius": 25, "log10_per_second": {"r²SCAN+rVV10": -18.7, "CCSD(T) on a cluster": -24.7, "HSE06-D3(BJ)": -22.5, "rev-vdW-DF2": -17.8, "RPBE": -26.3, "ωB97M-V on a cluster": -23.9}, "spread_in_decades": 6.9}, {"celsius": 250, "log10_per_second": {"r²SCAN+rVV10": -6.3, "CCSD(T) on a cluster": -9.7, "HSE06-D3(BJ)": -8.4, "rev-vdW-DF2": -5.8, "RPBE": -10.6, "ωB97M-V on a cluster": -9.2}, "spread_in_decades": 3.9}, {"celsius": 600, "log10_per_second": {"r²SCAN+rVV10": 0.2, "CCSD(T) on a cluster": -1.8, "HSE06-D3(BJ)": -1.0, "rev-vdW-DF2": 0.5, "RPBE": -2.3, "ωB97M-V on a cluster": -1.5}, "spread_in_decades": 2.3}]}, {"of": "Backwards from the path's end over the saddle. The molecule can desorb instead, so this doesn't rank gases by how readily they react.", "rates": [{"celsius": 25, "log10_per_second": {"r²SCAN+rVV10": -26.4, "CCSD(T) on a cluster": -31.9, "HSE06-D3(BJ)": -29.2, "rev-vdW-DF2": -24.2, "RPBE": null, "ωB97M-V on a cluster": -31.1}, "spread_in_decades": 7.7}, {"celsius": 250, "log10_per_second": {"r²SCAN+rVV10": -11.0, "CCSD(T) on a cluster": -14.1, "HSE06-D3(BJ)": -12.6, "rev-vdW-DF2": -9.7, "RPBE": null, "ωB97M-V on a cluster": -13.7}, "spread_in_decades": 4.4}, {"celsius": 600, "log10_per_second": {"r²SCAN+rVV10": -2.8, "CCSD(T) on a cluster": -4.7, "HSE06-D3(BJ)": -3.8, "rev-vdW-DF2": -2.1, "RPBE": null, "ωB97M-V on a cluster": -4.4}, "spread_in_decades": 2.6}]}]}, "notes": ["The search met a form of the surface 0.13 eV below the one that it began from, and energies count from the lower. A state that doesn't share that form may be too high by about as much.", "A separate search over sites and conformers found no product of this equation alone that lies more than 0.05 eV below this path's."], "states": {"about": "All of these are r²SCAN+rVV10's, unless a key names another method. An atom's number is its place in the cell, and a bonded neighbour is any atom within about 1.3 times the sum of the covalent radii, which at a saddle can be a mere contact. Energies count from the surface before the step, with any arriving gas far away. An imaginary wavenumber is from DFT's curvature along a direction that the optimiser's model gave, so its size is roughly a lower limit. Stiff vibrations are the harmonic ones above 1300 cm⁻¹, of the atoms around the reacting bonds alone. A slab's gap and edges are those of the whole thin slab at its k-points, surface states and underside included, so they aren't the material's own. Where a molecule has no bound empty level, its LUMO is a state of its box. The dipole is the whole cell's, and is positive where its positive end is on top. Bader's charges are from VASP's smooth valence density, in basins that critic2 found, and in tests lay up to 0.23 e from those of our DFT code (about 6% of Si's, and 10% of H's). ", "in_order": [{"state": "the surface before the step", "is": "a minimum", "lengths_Å": {"Si85–N94": 1.75}, "stiff_vibrations_per_cm": [3645, 3779, 3809], "bonded_neighbours_Å": {"Si85": "O154 1.62, O133 1.62, O151 1.65, N94 1.75", "N94": "Si91 1.74, Si85 1.75, Si88 1.75"}, "bader_charges_e": {"Si85": 3.18, "N94": -2.3}, "gap_eV": {"r²SCAN+rVV10": 4.64, "HSE06-D3(BJ)": 5.02}, "band_edges_from_the_vacuum_eV": {"r²SCAN+rVV10": {"highest_filled": -6.47, "lowest_empty": -1.83}, "HSE06-D3(BJ)": {"highest_filled": -7.11, "lowest_empty": -2.09}}, "dipole_e_Å": -1.09}, {"state": "the first arriving gas", "is": "a molecule of H₂O", "lengths_Å": {"O157–H158": 0.96}, "stiff_vibrations_per_cm": [1629, 3778, 3882], "bonded_neighbours_Å": {"O157": "H158 0.96, H159 0.96", "H158": "O157 0.96"}, "bader_charges_e": {"O157": -1.25, "H158": 0.62}, "homo_lumo_gap_eV": {"r²SCAN+rVV10": 7.19, "HSE06-D3(BJ)": 7.95}}, {"state": "the second arriving gas", "is": "a molecule of H₂O", "lengths_Å": {"O160–H161": 0.96}, "stiff_vibrations_per_cm": [1629, 3778, 3882], "bonded_neighbours_Å": {"O160": "H161 0.96, H162 0.96", "H161": "O160 0.96"}, "bader_charges_e": {"O160": -1.25, "H161": 0.62}, "homo_lumo_gap_eV": {"r²SCAN+rVV10": 7.19, "HSE06-D3(BJ)": 7.95}}, {"state": "the adsorbed complex", "is": "a minimum off the path, the lowest that was found with the gas whole, which may lie at another site", "energy_eV": -1.24, "lengths_Å": {"O160–H158": 3.66, "O157–H158": 0.96, "O160–H161": 0.97, "O160–H137": 1.71, "H162–O145": 1.74}, "bonded_neighbours_Å": {"H137": "O134 0.99", "O145": "H148 1.01, Si91 1.65", "O157": "H158 0.96, H159 0.98", "H158": "O157 0.96", "O160": "H161 0.97, H162 0.98", "H161": "O160 0.97", "H162": "O160 0.98"}, "bader_charges_e": {"H137": 0.69, "O145": -1.51, "O157": -1.33, "H158": 0.65, "O160": -1.36, "H161": 0.68, "H162": 0.69, "sum over the atoms from the gas": 0.01}, "gap_eV": {"r²SCAN+rVV10": 4.64, "HSE06-D3(BJ)": 5.04}, "dipole_e_Å": -0.38}, {"state": "the path's start", "is": "a minimum", "energy_eV": -0.68, "lengths_Å": {"Si85–O157": 2.01, "O160–H158": 1.68, "N94–H161": 3.16, "O157–H158": 0.99, "O160–H161": 0.99, "Si85–N94": 1.8}}, {"state": "the saddle", "is": "a saddle", "energy_eV": 0.61, "lengths_Å": {"Si85–O157": 1.78, "O160–H158": 1.09, "N94–H161": 1.36, "O157–H158": 1.38, "O160–H161": 1.21, "Si85–N94": 1.97}, "angles_deg": {"H158–O157–Si85": 106, "N94–Si85–O157": 91, "O157–H158–O160": 151, "H161–O160–H158": 86, "O160–H161–N94": 170, "Si85–N94–H161": 91}, "imaginary_wavenumber_per_cm": 986, "bonded_neighbours_Å": {"Si85": "O154 1.66, O133 1.71, O151 1.73, O157 1.78, N94 1.97", "N94": "Si91 1.79, Si88 1.81, Si85 1.97", "O157": "H159 0.97, Si85 1.78", "H158": "O160 1.09", "O160": "H162 0.97, H158 1.09, H161 1.21", "H161": "O160 1.21"}, "bader_charges_e": {"Si85": 3.18, "N94": -2.14, "O157": -1.42, "H158": 0.67, "O160": -1.28, "H161": 0.55}, "gap_eV": {"r²SCAN+rVV10": 4.64, "HSE06-D3(BJ)": 5.05}, "dipole_e_Å": -1.0}, {"state": "the path's end", "is": "a minimum", "energy_eV": -1.63, "lengths_Å": {"Si85–O157": 1.61, "O160–H158": 0.96, "N94–H161": 1.01, "O157–H158": 3.02, "O160–H161": 4.06, "Si85–N94": 3.78}, "stiff_vibrations_per_cm": [1653, 3291, 3523, 3547, 3574, 3798, 3807, 3865], "bonded_neighbours_Å": {"Si85": "O157 1.61, O154 1.62, O151 1.64, O133 1.66", "N94": "H161 1.01, Si91 1.70, Si88 1.70", "O157": "H159 0.97, Si85 1.61", "H158": "O160 0.96", "O160": "H158 0.96, H162 0.98", "H161": "N94 1.01"}, "bader_charges_e": {"Si85": 3.22, "N94": -2.01, "O157": -1.5, "H158": 0.66, "O160": -1.33, "H161": 0.47}, "gap_eV": {"r²SCAN+rVV10": 4.64, "HSE06-D3(BJ)": 5.05}, "dipole_e_Å": -0.78}, {"state": "the surface after the step", "is": "a minimum", "lengths_Å": {"N94–H161": 1.02}, "stiff_vibrations_per_cm": [3507], "bonded_neighbours_Å": {"N94": "H161 1.02, Si91 1.72, Si88 1.72", "H161": "N94 1.02"}, "bader_charges_e": {"N94": -1.98, "H161": 0.45}, "gap_eV": {"r²SCAN+rVV10": 4.63, "HSE06-D3(BJ)": 5.02}, "band_edges_from_the_vacuum_eV": {"r²SCAN+rVV10": {"highest_filled": -6.43, "lowest_empty": -1.81}, "HSE06-D3(BJ)": {"highest_filled": -7.07, "lowest_empty": -2.05}}, "dipole_e_Å": -1.06}, {"state": "the first leaving gas", "is": "a molecule of H₂O", "lengths_Å": {"O160–H158": 0.96}, "stiff_vibrations_per_cm": [1636, 3780, 3884], "bonded_neighbours_Å": {"H158": "O160 0.96", "O160": "H162 0.96, H158 0.96"}, "bader_charges_e": {"H158": 0.62, "O160": -1.23}, "homo_lumo_gap_eV": {"r²SCAN+rVV10": 7.2, "HSE06-D3(BJ)": 7.96}}, {"state": "the second leaving gas", "is": "a molecule of SiH₄O₄", "lengths_Å": {"Si85–O157": 1.63}, "stiff_vibrations_per_cm": [3852, 3853, 3859, 3860], "bonded_neighbours_Å": {"Si85": "O157 1.63, O151 1.63, O133 1.63, O154 1.63", "O157": "H159 0.96, Si85 1.63"}, "bader_charges_e": {"Si85": 3.23, "O157": -1.46}, "homo_lumo_gap_eV": {"r²SCAN+rVV10": 7.22, "HSE06-D3(BJ)": 7.94}}]}, "structures": {"about": "Positions in Å of the reacting groups and the atoms that hold them, with the vacuum along +z. The minima and saddles are r²SCAN+rVV10's. The slab is periodic in its plane, so two bonded atoms may be printed a cell apart.", "the path's start": "Si85 2.06 3.08 15.20; Si88 3.95 4.03 13.10; Si91 1.20 5.20 13.08; N94 2.29 3.99 13.66; O133 0.54 2.65 15.71; H136 0.17 3.20 16.40; O151 2.32 1.54 14.47; H153 1.87 0.82 14.92; O154 3.37 3.09 16.20; H156 3.92 2.30 16.12; O157 1.67 4.77 16.22; H158 2.43 5.40 16.27; H159 0.96 5.23 15.71; O160 3.59 6.53 15.80; H161 4.18 5.86 15.38; H162 4.11 7.02 16.45", "the saddle": "Si85 1.87 2.86 15.33; Si88 4.00 4.01 13.14; Si91 1.16 5.19 13.10; N94 2.35 4.10 13.87; O133 0.39 2.06 15.61; H136 -0.05 2.45 16.37; O151 2.32 1.52 14.32; H153 1.86 0.71 14.55; O154 3.19 2.80 16.32; H156 3.79 2.07 16.13; O157 1.28 4.20 16.33; H158 2.24 5.18 16.27; H159 0.55 4.66 15.88; O160 2.94 5.80 15.71; H161 2.72 5.05 14.77; H162 3.84 5.52 15.92", "the path's end": "Si85 1.26 1.57 16.08; Si88 3.97 4.04 13.06; Si91 1.15 5.16 13.03; N94 2.29 3.94 13.32; O133 -0.16 0.72 15.91; H136 -0.62 0.52 16.73; O151 2.08 1.22 14.71; H153 1.92 0.37 14.23; O154 2.01 1.13 17.44; H156 2.41 0.26 17.49; O157 1.04 3.15 16.23; H158 2.14 5.97 16.13; H159 0.65 3.74 15.57; O160 2.86 6.49 15.76; H161 1.96 3.08 13.75; H162 3.53 5.82 15.50"}, "notes_on_the_results": {"doubts": ["The crystal's own narrow channels run straight through the slab, to its held back. Its lowest empty level lies at its back.", "The path's start lies 0.56 eV above the adsorbed complex. No path up to it was converged, so a higher saddle may lie there."]}, "run_times": ["search for the lowest product with the learned potential PET-MAD and D3(BJ), 5 runs (153 to 162 atoms): 366 to 979 s each on 16 vCPUs (AMD EPYC, Intel Xeon).", "relaxations with the learned potential PET-MAD and D3(BJ) (156 atoms): 1,252 s on 8 vCPUs (AMD EPYC).", "search for the step's paths with the learned potential PET-MAD and D3(BJ) (162 atoms): 8,895 s on 16 vCPUs (Intel Xeon).", "starts for a second search with the learned potential PET-MAD and D3(BJ) (162 atoms): 736 s on 8 vCPUs (AMD EPYC).", "searches for saddles and their ends with a learned potential, and not DFT (162 atoms): 182 s on one shared H100.", "single points on a second search's paths with the learned potential PET-MAD and D3(BJ) (162 atoms): 710 s on 4 vCPUs (AMD EPYC).", "first guesses at the step's saddles with the learned potential PET-MAD and D3(BJ) (159 atoms): 617 s on 16 vCPUs (AMD EPYC).", "relaxations with a learned potential, and not DFT (150 atoms): 30 s on one shared H100.", "checks of the proposed structures with the learned potential PET-MAD and D3(BJ) (159 atoms): 64 s on 8 vCPUs (AMD EPYC).", "search for adsorbed complexes with the learned potential PET-MAD and D3(BJ), 2 runs (162 atoms): 1,186 to 1,248 s each on 16 vCPUs (AMD EPYC, Intel Xeon).", "single points of a molecule or a capped cluster in HSE06-D3(BJ), ωB97M-V, r²SCAN+rVV10, in a triple-zeta basis, in PySCF, 8 runs (3 to 22 atoms): 8 to 197 s each on 8 vCPUs (AMD EPYC, Intel Xeon).", "CCSD(T) of a molecule or a capped cluster in a triple-zeta basis, with MP2 in a quadruple-zeta one, in PySCF, 4 runs (16 to 22 atoms): 339 to 1,078 s each on 16 vCPUs (AMD EPYC, Intel Xeon).", "CCSD(T) of a molecule or a capped cluster in a triple-zeta basis, with MP2 in a quadruple-zeta one, in PySCF, 4 runs (3 to 10 atoms): 6 to 46 s each on 8 vCPUs (AMD EPYC, Intel Xeon)."]}